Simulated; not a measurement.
{"formula": "V2Mo8Al", "space_group": "C2/m", "property": "optical response and colour of a metal", "method": {"name": "r²SCAN", "program": "dft", "known_error": "In our tests on 21 metals, its reflectance near 633 nm missed the measured one by 4 percentage points in the median, but by 19 to 28 in copper, TiN and AuAl₂, and in an earlier test by 38 in VN."}, "notes": ["The spectrum is that of independent particles, without local fields or spin–orbit coupling. The free electrons' damping isn't calculated, but taken as 0.1 eV. The transitions between bands are smeared by 0.1 eV, and their lifetimes, which would smooth peaks and dips, are left out.", "A reflectance is a flat surface's at normal incidence, and the colour is that of its mirror reflection in daylight. They and ε are means over polarisations. The film is free-standing and has that mean ε, and the sunlight is AM1.5G. The sphere is far smaller than the wavelength, and a value for a range is a mean over photon energy. The dip is the lowest clear local minimum from 390 to 750 nm, and its place is only rough.", "The lowest plasmon is taken as the first energy at which ε₁ rises through zero with an ε₂ under 2, or under 5 if that zero is sharp. The strongest peak of energy loss can lie far higher. Over 8 eV ε₁ often grazes zero, so the plasmon can be many eV wide, and another zero could have counted. Its energy hasn't been tested against measurement."], "values": {"unscreened_plasma_energy_of_free_electrons_eV": 3.27, "least_unscreened_plasma_energy_over_polarisations_eV": 3.05, "polarisation_of_plasmon_and_onset": "in the direction in which the crystal conducts best", "lowest_plasmon_eV": 23.74, "interband_onset_eV": null, "reflectance_percent": {"450 nm": 58, "550 nm": 60, "633 nm": 63, "650 nm": 64}, "permittivity_at_633_nm": {"ε1": -3.1, "ε2": 33}, "dip_in_reflectance": {"wavelength_nm": 390, "reflectance_percent": 57}, "interband_ε2": {"0.5 eV": 116, "0.75 eV": 76, "1 eV": 77, "1.25 eV": 62, "1.5 eV": 46, "2 eV": 32, "3 eV": 26, "5 eV": 16}, "plasmonic_quality_−ε1/ε2_at_633_nm": 0.1, "colour_CIELAB": {"L*": 82, "a*": 1, "b*": 2, "C*": 2}, "sunlight_absorbed_by_an_opaque_piece_percent": 34, "daylight_through_a_10_nm_film_percent": 14, "width_of_hyperbolic_range_eV": 0.0, "absorption_of_a_small_sphere_in_water_um2_per_um3": {"400 to 700 nm": 9.1, "700 to 1350 nm": 2.8}, "mean_interband_ε2_from_800_to_2500_nm": 72}, "structure": {"cell": {"a": 12.917, "b": 4.376, "c": 6.787, "beta": 120.28}, "sites": [["V", "4i", 0.2694, 0, 0.362], ["Mo", "4i", 0.0924, 0, 0.4631], ["Mo", "4i", 0.1843, 0, 0.9094], ["Mo", "4i", 0.3588, 0, 0.8072], ["Mo", "4i", 0.4578, 0, 0.2674], ["Al", "2a", 0, 0, 0]], "relaxed_in": "r²SCAN", "starting_structure": "a calculated one from the Alexandria database"}, "ground_state": {"method": "r²SCAN", "program": "dft", "energy_above_hull_meV_per_atom": 67, "magnetic_order": "none"}, "notes_on_the_results": {"notes": ["The free electrons' plasma energy is 3.27 eV (3.5 along b, 3.2 at 5° from c and 3.0 nearly perpendicular to the bc plane). The plasmon is given for light polarised in the direction in which the crystal conducts best. That polarisation's ε₁ first rises through zero at 2.14 eV, but with an ε₂ of 29 that is too damped to count as a plasmon. The lowest zero that is sharp, or has little loss, is the plasmon at 23.74 eV.", "For light polarised in the direction in which the crystal conducts best, the ε₂ of the transitions between bands is already over 1 at 0.3 eV, the lowest energy that is looked at, so no onset is given. A clear window, in which it stays under 1 just above the plasmon, is looked for only where the plasmon lies under 5 eV.", "At 633 nm, depending on the polarisation, the reflectance runs from 62 to 64%, a contrast of 2 points.", "The absorption of a small sphere of it in water has no strong, clear peak between 0.5 and 5 eV, but rises to 28 μm² per μm³ by 5 eV. The sphere's plasmon needs ε₁ near −3.5 and a small ε₂.", "From 2.14 eV to 3.34 eV, ε₁ is negative for one polarisation and positive for another, and that is the widest of several such stretches. But to count as hyperbolic it has to be larger in size than ε₂ in both, and no such range is 0.05 eV wide. Within that stretch it comes nearest at 2.92 eV, where ε is −1.8 + 24i at 7° from c and 2.0 + 27i along b."]}, "run_times": {"this_property": ["r²SCAN single point with independent-particle optics (11 atoms, 384 k-points, 173 bands, k·p interpolation between the k-points): 95 s on 16 vCPUs (AMD EPYC)."]}}